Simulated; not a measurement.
{"formula": "FrLiAmO3", "space_group": "Cmcm", "property": "magnetic ground state among collinear orders", "method": {"name": "r²SCAN", "program": "dft", "known_error": "On compounds of Ce, Yb and the actinides in our tests, it told rightly whether a magnet has a net moment or is an antiferromagnet in 29 of 41, and gave moments to 30 of 43 that have no magnetic order."}, "notes": ["The moments are spins alone, and a site's is that within a sphere whose radius is about 0.4 of its atom's shortest bond.", "A label such as O1 counts that element's sites, in the structure's order.", "The values with spin–orbit coupling rest on a further run, with no atom moved and the spins started along c. All the others leave it out.", "The polarisation is averaged over about 0.1 eV.", "Nearly all the compounds of Am and Fr from which the hull is built are copies of like elements' compounds, so a missing competing phase is likelier than usual.", "A partly filled 5f shell has several states in r²SCAN, and a calculation can end in one that is up to 0.1 eV per atom above the lowest, with another gap and another ranking of the magnetic orders. In our tests against measurement, r²SCAN bound trivalent americium too weakly, by about 0.8 eV for each Am atom, and tetravalent by 0.4. So it can make americium divalent where it really isn't.", "The moments on americium are the spins alone, without the orbital moment. In trivalent americium, the usual kind, the orbital moment cancels the spin, so americium may really have no moment.", "r²SCAN can give a metal moments that are too large, or that the real one lacks, and can choose the wrong order."], "caution": "Some of these results are doubtful; see the notes after them.", "values": {"magnetic_order": "ferromagnetic", "kind_of_order_is_decided_in_this_method": false, "net_moment_μB_per_formula_unit": 5.0, "magnetisation_T": 0.55, "site_moments_μB": {"Am": 4.78, "O1": -0.12, "O2": -0.13}, "spin_polarisation_at_fermi_level_percent": 100, "whole_band_gap_of_the_insulating_spin_eV": 4.47, "with_spin_orbit": {"sizes_of_spin_moments_μB": {"Am": 4.56}, "net_spin_moment_μB_per_formula_unit": 4.84}, "without_it_on_the_same_k_points": {"sizes_of_spin_moments_μB": {"Am": 4.77}, "net_spin_moment_μB_per_formula_unit": 5.0}, "list_of_orders": [{"order": "parallel spins", "energy_meV_per_magnetic_atom": 0}, {"order": "spins opposed in none of the Am–Am pairs at 3.58 Å, none at 4.47 Å and all at 6.88 Å", "energy_meV_per_magnetic_atom": 0.5}, {"order": "spins opposed in none of the Am–Am pairs at 3.58 Å, half at 4.47 Å and none at 6.88 Å", "energy_meV_per_magnetic_atom": 15.6}, {"order": "spins opposed in none of the Am–Am pairs at 3.58 Å, half at 4.47 Å and all at 6.88 Å", "energy_meV_per_magnetic_atom": 15.6}, {"order": "spins opposed in all of the Am–Am pairs at 3.58 Å, all at 4.47 Å and half at 6.88 Å", "energy_meV_per_magnetic_atom": 39}]}, "structure": {"cell": {"a": 3.577, "b": 13.296, "c": 8.93}, "sites": [["Fr", "4c", 0, 0.2656, 0.25], ["Li", "4c", 0, 0.5421, 0.25], ["Am", "4a", 0, 0, 0], ["O", "4c", 0, 0.9734, 0.25], ["O", "8f", 0, 0.4033, 0.5503]], "relaxed_in": "r²SCAN", "starting_structure": "a guess, made by putting other elements into another crystal's structure, with its cell estimated from like compounds, by learned potentials and a fit to DFT's volumes"}, "ground_state": {"method": "r²SCAN", "program": "dft", "energy_above_hull_meV_per_atom": 0}, "notes_on_the_results": {"notes": ["By their coarse meshes of k-points, the list's energies can be several meV off.", "The magnetic order is undecided, since the lowest states are too close to rank with confidence. One of them has opposed spins and no net moment, and the values are for another. The pairs that O bridges at over 140° are Am–O–Am at 4.47 Å (162°).", "This is the lowest state found from ten collinear starts. The list's distances and energies, per Am, are from rougher runs with fewer k-points, on the structure relaxed from parallel spins. With the full k-points, and relaxed only where that promised a gain, the best other state lies 0.3 meV per Am higher. The list leaves out further states, from +30 up.", "It is a half-metal, with its gap in the minority spin. r²SCAN puts the filled 5f levels of americium too high and the empty ones too low, which can close a gap, and then makes its magnetic order and spin polarisation unreliable. Such salts are usually insulators, so the real crystal may well have a gap."]}}